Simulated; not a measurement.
{"formula": "Mn3AlO6", "space_group": "P-1", "property": "magnetic ground state among collinear orders", "method": {"name": "r²SCAN+U (U = 1.7 eV on Mn)", "program": "dft", "known_error": "On oxides and halides with a U in our tests, it told rightly whether a magnet has a net moment or is an antiferromagnet in 158 of 184, missed measured ordered moments by 0.3 μB on average, and gave an order to 10 of 11 that really have none. Its competing phases and elements may have used any of our builds. Put on one zero, their energies agreed within 0.13 meV per atom in nine of ten, but about one magnetic run in fifty ended in another state."}, "notes": ["The moments are spins alone, and a site's is that within a sphere whose radius is about 0.4 of its atom's shortest bond.", "A label such as Mn2 counts that element's sites, in the structure's order.", "The polarisation is averaged over about 0.1 eV."], "caution": "Some of these results are doubtful; see the notes after them.", "values": {"magnetic_order": "ferrimagnetic", "kind_of_order_is_decided_in_this_method": false, "net_moment_μB_per_formula_unit": 5.5, "magnetisation_T": 0.59, "site_moments_μB": {"Mn2": 3.31, "Mn4": -4.17, "Mn1": 3.34, "Mn3": 3.35, "Mn5": -3.28, "Mn8": 3.29, "Mn6": 3.27, "Mn7": 3.02, "O2": -0.15, "O3": -0.06, "O6": 0.09, "O12": 0.1, "O4": -0.04, "O10": -0.03, "O5": 0.08, "O7": 0.07, "O11": -0.04}, "spin_polarisation_at_fermi_level_percent": 100, "whole_band_gap_of_the_insulating_spin_eV": 1.46, "list_of_orders_from_another_structure_or_filling": [{"order": "the ground state's order (spins opposed in half of the Mn–Mn pairs at 2.82 Å, 2/3 at 2.91 Å, 1/3 at 2.93 Å, half at 2.97 Å and none at 3.01 Å)", "energy_meV_per_magnetic_atom": -23}, {"order": "spins opposed in half of the Mn–Mn pairs at 2.82 Å, all at 2.91 Å, 1/3 at 2.93 Å, 2/3 at 2.97 Å and none at 3.01 Å", "energy_meV_per_magnetic_atom": -20}, {"order": "spins opposed in half of the Mn–Mn pairs at 2.82 Å, 2/3 at 2.91 Å, none at 2.93 Å, half at 2.97 Å and none at 3.01 Å", "energy_meV_per_magnetic_atom": -18.4}, {"order": "spins opposed in half of the Mn–Mn pairs at 2.82 Å, all at 2.91 Å, none at 2.93 Å, 2/3 at 2.97 Å and none at 3.01 Å", "energy_meV_per_magnetic_atom": -17.4}, {"order": "spins opposed in all of the Mn–Mn pairs at 2.82 Å, 1/3 at 2.91 Å, 2/3 at 2.93 Å, half at 2.97 Å and half at 3.01 Å", "energy_meV_per_magnetic_atom": -2.5}, {"order": "parallel spins", "energy_meV_per_magnetic_atom": 0}]}, "structure": {"cell": {"a": 5.812, "b": 5.941, "c": 14.533, "alpha": 86.54, "beta": 89.28, "gamma": 60.91}, "sites": [["Mn", "1a", 0, 0, 0], ["Mn", "1c", 0, 0.5, 0], ["Mn", "1d", 0.5, 0, 0], ["Mn", "1h", 0.5, 0.5, 0.5], ["Mn", "2i", 0.1467, 0.1967, 0.1749], ["Mn", "2i", 0.1724, 0.6481, 0.6643], ["Mn", "2i", 0.3164, 0.3482, 0.3369], ["Mn", "2i", 0.3172, 0.8564, 0.3326], ["Al", "2i", 0.177, 0.161, 0.5549], ["Al", "2i", 0.4918, 0.5015, 0.1306], ["O", "2i", 0.0036, 0.0541, 0.2638], ["O", "2i", 0.0089, 0.4897, 0.2704], ["O", "2i", 0.1602, 0.1831, 0.9446], ["O", "2i", 0.1614, 0.6799, 0.4096], ["O", "2i", 0.1697, 0.6621, 0.9054], ["O", "2i", 0.1753, 0.1833, 0.4319], ["O", "2i", 0.3192, 0.3404, 0.0914], ["O", "2i", 0.3343, 0.8261, 0.0763], ["O", "2i", 0.3438, 0.82, 0.5924], ["O", "2i", 0.3464, 0.3239, 0.5945], ["O", "2i", 0.4362, 0.0516, 0.2613], ["O", "2i", 0.4714, 0.5161, 0.2526]], "relaxed_in": "r²SCAN+U (U = 1.7 eV on Mn)", "starting_structure": "a calculated one from the Materials Project"}, "ground_state": {"method": "r²SCAN+U", "program": "dft", "energy_above_hull_meV_per_atom": 89}, "notes_on_the_results": {"notes": ["Another order lies too close to the ground state for the kind of order to be decided.", "By their coarse meshes of k-points, the list's energies can be several meV off.", "The runs in the list of orders had another structure, spin state or filling of the orbitals than the ground state, so their energies don't measure the coupling of its spins.", "Spins are opposed in all of the Mn5–Mn8 pairs at 2.81 Å and in none of the Mn6–Mn7 pairs at 2.83 Å.", "This is the lowest state found from 86 collinear starts. The list's distances and energies, per Mn, are from rougher runs with fewer k-points, on the structure to which parallel spins first relaxed. With the two compared states relaxed and with the full k-points, this state lies 27 meV per Mn below parallel spins. The list leaves out further states.", "Parallel spins end 7.2 meV per Mn lower from a later start than from their first one, which may come from another structure, other moments or another filling of the orbitals.", "The electrons with a U may settle in several states, and this is the lowest that a search found in this cell.", "r²SCAN+U can leave a compound of trivalent Mn without a gap, and in another magnetic order, where the real one is an insulating antiferromagnet.", "The ground state's Fermi level lies about 0.3 eV below a gap of about 0.4 eV, with 1 hole between them for every 40 atoms. It is a half-metal, with its gap in the minority spin.", "The crystal comes out as a metal with its U, which suits insulators: a U favours moments, and an order of charges or orbitals that would open a gap can be missed.", "The search for its ground state included starts in which octahedra of Mn had been given a Jahn–Teller distortion, and the lowest state came from those. Other distortions weren't searched for, so the crystal may be unstable against one.", "Only some of the orders were run again on the ground state's own structure, so another may lie closer.", "Its competing phases had fewer starts in their searches, so one with Mn may have a lower state too, which would raise the energy above the hull."]}}